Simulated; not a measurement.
{"formula": "CuScZrSe4", "space_group": "Imma", "property": "phonon spectrum", "method": {"name": "harmonic phonons by finite displacements in r²SCAN", "program": "The DFT code for the forces and phonopy 4.13 for the dynamical matrices, with our own scripts for the force constants, their interpolation and the sums", "known_error": "In our tests on crystals that r²SCAN makes metals without moments, the entropy at 298 K was typically 2% from the measured one and at worst 13% too low (13 crystals), the highest optical frequency at Γ, without any longitudinal shift, typically 4% and at worst 14% (14), and the zone's boundary wasn't tested. Those tests had phonopy's usual interpolation, and not this one, which hasn't been tested against measurement. It's least sure for the softest sound waves, which it can make too stiff or too soft, and so for the displacements, above all in layers, chains or molecules."}, "notes": ["The force constants are from frozen waves at 5 distinct wavevectors, on a superlattice that is at least 15 Å across.", "The electrons are smeared by 0.15 eV, which weakens any anomaly that comes from the Fermi surface.", "The sums over the modes are given whether or not the crystal survives to each temperature, and leave out anharmonicity, thermal expansion and the electrons' part.", "The k-points can move a metal's low modes far: in our tests a denser mesh raised one by half in one metal, and made a large imaginary one real in another.", "An instability that the Fermi surface causes between the calculated wavevectors could be missed, as could a weak one to a uniform strain.", "The Debye temperature is that of a Debye spectrum with the same mean frequency, and can lie far from the usual one, which rests on the sound waves.", "Wavevectors q are in the reciprocal axes of the conventional cell.", "The remaining notes are on the crystal's structure and ground state.", "r²SCAN puts Cu's and Ag's filled d levels too high, so such a compound's gap is typically 0.6 to 1.1 eV too narrow, and can close."], "caution": "Some of these results are doubtful; see the notes after them.", "values": {"has_imaginary_modes": false, "highest_frequency_cm-1": 292, "optical_frequencies_at_gamma_cm-1": [66, 66, 72, 82, 83, 87, 95, 102, 102, 104, 106, 113, 126, 127, 136, 137, 140, 145, 154, 154, 160, 163, 168, 170, 175, 176, 179, 182, 193, 193, 194, 200, 201, 209, 223, 257, 263, 276, 287], "frequencies_at_zone_boundary_cm-1": {"q = (0, 1/2, 1/2)": [42, 42, 62, 66, 70, 80, 84, 85, 88, 94, 102, 109, 116, 121, 124, 126, 126, 129, 135, 138, 141, 151, 156, 165, 165, 168, 170, 171, 184, 185, 187, 197, 200, 200, 215, 229, 230, 235, 248, 251, 263, 278], "q = (1/2, 0, 1/2)": [45, 46, 59, 62, 65, 83, 84, 90, 94, 102, 103, 114, 116, 119, 121, 130, 133, 136, 136, 137, 148, 157, 158, 161, 170, 175, 176, 179, 184, 185, 187, 195, 203, 204, 208, 212, 216, 234, 242, 247, 265, 292], "q = (0, 0, 1)": [53, 56, 62, 65, 72, 84, 84, 93, 93, 96, 108, 110, 116, 118, 118, 118, 126, 135, 140, 141, 147, 150, 162, 164, 167, 169, 172, 177, 178, 197, 197, 200, 203, 213, 215, 225, 226, 229, 238, 244, 262, 268], "q = (1/2, 1/2, 0)": [59, 59, 60, 60, 84, 84, 86, 86, 93, 93, 109, 109, 115, 115, 127, 127, 134, 134, 137, 137, 154, 154, 158, 158, 171, 171, 178, 178, 179, 179, 187, 187, 211, 211, 214, 214, 243, 243, 247, 247, 256, 256]}, "dispersion_cm-1": {"(ζ, 0, 0)": {"ζ = 0": [0, 0, 0, 66, 66, 72, 82, 83, 87, 95, 102, 102, 104, 106, 113, 126, 127, 136, 137, 140, 145, 154, 155, 160, 163, 168, 170, 175, 176, 179, 182, 193, 193, 194, 200, 201, 209, 223, 257, 263, 276, 287], "ζ = 1/2*": [43, 54, 61, 68, 69, 85, 86, 89, 90, 92, 98, 109, 117, 121, 128, 130, 134, 134, 136, 145, 147, 158, 160, 163, 168, 175, 176, 178, 182, 185, 187, 194, 202, 205, 207, 210, 211, 224, 241, 258, 268, 283], "ζ = 1": [53, 56, 62, 65, 72, 84, 84, 93, 93, 96, 108, 110, 116, 118, 118, 118, 126, 135, 140, 141, 147, 150, 162, 164, 167, 169, 172, 177, 178, 197, 197, 200, 203, 213, 215, 225, 226, 229, 238, 244, 262, 268]}, "(0, ζ, 0)": {"ζ = 0": [0, 0, 0, 66, 66, 72, 82, 83, 87, 95, 102, 102, 104, 106, 113, 126, 127, 136, 137, 140, 145, 154, 155, 160, 163, 168, 170, 175, 176, 179, 182, 193, 193, 194, 200, 201, 209, 223, 257, 263, 276, 287], "ζ = 1/2*": [41, 54, 67, 71, 71, 79, 82, 83, 88, 90, 94, 109, 114, 117, 122, 127, 128, 132, 139, 140, 142, 151, 164, 165, 166, 167, 171, 172, 181, 185, 185, 200, 201, 206, 208, 214, 233, 248, 248, 249, 264, 269], "ζ = 1": [53, 56, 62, 65, 72, 84, 84, 93, 93, 96, 108, 110, 116, 118, 118, 118, 126, 135, 140, 141, 147, 150, 162, 164, 167, 169, 172, 177, 178, 197, 197, 200, 203, 213, 215, 225, 226, 229, 238, 244, 262, 268]}, "(0, 0, ζ)": {"ζ = 0": [0, 0, 0, 66, 66, 72, 82, 83, 87, 95, 102, 102, 104, 106, 113, 126, 127, 136, 137, 140, 145, 154, 155, 160, 163, 168, 170, 175, 176, 179, 182, 193, 193, 194, 200, 201, 209, 223, 257, 263, 276, 287], "ζ = 1/2*": [38, 38, 65, 67, 70, 70, 83, 85, 88, 93, 95, 106, 108, 120, 123, 126, 127, 135, 139, 139, 153, 158, 162, 163, 165, 165, 171, 175, 179, 185, 188, 197, 201, 202, 206, 209, 210, 222, 251, 261, 272, 280], "ζ = 1": [53, 56, 62, 65, 72, 84, 84, 93, 93, 96, 108, 110, 116, 118, 118, 118, 126, 135, 140, 141, 147, 150, 162, 164, 167, 169, 172, 177, 178, 197, 197, 200, 203, 213, 215, 225, 226, 229, 238, 244, 262, 268]}}, "density_of_states": {"bin_width_cm-1": 20, "percent_of_modes": [0, 1, 4, 9, 12, 7, 15, 8, 13, 9, 9, 4, 5, 4, 1]}, "mean_frequency_cm-1": 151, "mean_frequency_by_element_cm-1": {"Cu": 121, "Sc": 200, "Zr": 143, "Se": 148}, "debye_temperature_of_the_mean_frequency_K": 290, "widest_gap_cm-1": 0, "zero_point_energy_meV_per_atom": 28.1, "vibrational_free_energy_meV_per_atom": {"50 K": 27, "100 K": 23, "200 K": 2, "298 K": -30, "600 K": -171, "1000 K": -418}, "vibrational_entropy_J_per_K_mol_atoms": {"50 K": 4.0, "100 K": 12.7, "200 K": 26.6, "298 K": 35.8, "600 K": 52.8, "1000 K": 65.4}, "isochoric_heat_capacity_J_per_K_mol_atoms": {"50 K": 8.1, "100 K": 16.9, "200 K": 22.4, "298 K": 23.7, "600 K": 24.6, "1000 K": 24.8}, "isochoric_specific_heat_at_298_K_J_per_g_K": 0.322, "mean_on_site_force_constant_N_per_m": {"Cu": 62, "Sc": 117, "Zr": 134, "Se": 116}, "rms_displacement_along_one_axis_at_298_K_Å": {"Cu": 0.112, "Sc": 0.096, "Zr": 0.096, "Se": 0.091}, "rms_displacement_along_one_axis_at_0_K_Å": {"Cu": 0.05, "Sc": 0.048, "Zr": 0.041, "Se": 0.042}, "rms_displacement_by_axis_at_298_K_Å": {"Cu": {"a": 0.107, "b": 0.116, "c": 0.111}, "Sc": {"a": 0.098, "b": 0.093, "c": 0.096}, "Zr": {"a": 0.092, "b": 0.101, "c": 0.094}, "Se": {"a": 0.09, "b": 0.091, "c": 0.091}}}, "structure": {"cell": {"a": 7.717, "b": 7.732, "c": 10.929}, "sites": [["Cu", "4e", 0, 0.25, 0.6205], ["Sc", "4a", 0, 0, 0], ["Zr", "4c", 0.25, 0.25, 0.25], ["Se", "8h", 0, 0.0046, 0.2488], ["Se", "8i", 0.2437, 0.25, 0.0044]], "relaxed_in": "r²SCAN", "starting_structure": "a calculated one from the Alexandria database"}, "ground_state": {"method": "r²SCAN", "program": "dft", "energy_above_hull_meV_per_atom": 0, "magnetic_order": "none"}, "notes_on_the_results": {"notes": ["For the interpolation, each force constant is shared among its pair's periodic images, with weights that fall as the seventh power of their distance, and the shares are then adjusted to meet Born and Huang's conditions of rotational invariance and zero stress. That leaves the modes at the superlattice's own wavevectors as they were calculated.", "The zone's boundary is listed only where a wave doubles the cell. The softest mode there has 59% of its kinetic energy on Se and 27% on Zr.", "The spectrum has no gap wider than 6 cm⁻¹.", "It's calculated as a metal, without LO–TO splitting, so if the real crystal has a gap, the top of each band of modes may be too low.", "The dispersion's lines are in the reciprocal axes of the conventional cell, and run from Γ up to the wave that doubles the primitive cell. A point with * is interpolated, which is least sure for the lowest branches, and can make a real mode imaginary, or an imaginary one real."]}, "run_times": {"this_property": ["r²SCAN single point (14 atoms, 128 k-points): 36 s on 4 vCPUs (Intel Xeon).", "r²SCAN single point, 64 runs: from 15 s (14 atoms, 128 k-points) to 2.1 min (28 atoms, 64 k-points) on 16 vCPUs, summing to 53 min.", "phonopy, phonon spectrum and thermal properties from given force constants (14 atoms): 2 s on 4 vCPUs (AMD EPYC).", "phonopy, phonon spectrum and thermal properties from given force constants (14 atoms): 4 s on 1 vCPU (Intel Xeon).", "phonopy, phonon density of states from given force constants (14 atoms): 1 s on 1 vCPU (Intel Xeon).", "phonopy, phonon dispersion from given force constants (14 atoms): 1 s on 1 vCPU (Intel Xeon).", "Together these used 14 vCPU-hours."]}}